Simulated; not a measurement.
{"material": "amorphous B₅₄Si₄₆ at 2.346 g/cm³", "family": "covalent amorphous films", "design": {"base": "B", "second": "Si", "second_percent": 46, "third": null, "third_percent": 0, "fourth": null, "fourth_percent": 0, "packing": 99}, "nominal_atomic_percent": {"B": 54.0, "Si": 46.0}, "method": "One cell of this glass, which learned potentials quenched from the melt and DFT then relaxed. One cell's values scatter about the glass's. Springs hindered gas molecules from forming while it was hot, and where there is Si they also hinder any O from bonding to C or H. The density is an input. So fast a quench leaves far more dangling bonds than a real film has, and the composition may really crystallise or unmix. VASP then calculated the cells in r²SCAN+rVV10 at one k-point, without spin. A cell counts as relaxed if no force is over 0.15 eV/Å. A learned potential proposes how the ions follow a strain or a field, and directions in which it slides are pinned. That can leave one cell's modulus a fifth too high. The moduli are Voigt's averages, an upper bound. Neighbours are counted within 0.4 Å of the sum of their covalent radii but not across four-membered rings, and their means are over the atoms other than hydrogen. The mean bond length averages each kind of bond's median, and leaves out bonds to hydrogen. The formation energy is from the elements' crystals and molecules, whose runs had their own cutoff and k-meshes, with no correction. The electrons' responses are plain r²SCAN's. The spectrum is of independent electrons on a finer mesh, with the empty bands raised by HSE06's shift. The index is at 633 nm, from ε∞ in a finite field, with that spectrum's dispersion. A defect's absorption can pull a cell's index below √ε∞.", "check_against_measurements": {"summary": "Against measurements on deposited films, at their measured densities, this method's mean error, and its root-mean-square error in a change, were: Young's modulus 15% high and 31% (9 cases, and 4 with no value); index 31% high and 76% (10 cases, and 7 with no value); dielectric constant κ 4% low and 23% (13 cases, and 1 with no value). Over amorphous materials of all sorts, they were 1% high and 2% for 50 bond lengths, and 1% high and 13% for 53 coordination numbers. The index did no better than predicting no change. No formation energy or thermal conductivity was compared.", "properties": {"Young's modulus": {"bar": "missed, with an error in a change of 31%, against a bar of 22% and 143% for predicting no change", "least_change_taken_as_resolved": "37%"}, "dielectric constant κ": {"bar": "missed, with an error in a change of 23%, against a bar of 15% and 40% for predicting no change", "least_change_taken_as_resolved": "27%"}, "mean bond length": {"bar": "missed, with an error in a change of 2.7% among films, against a bar of 2% and 22% for predicting no change", "least_change_taken_as_resolved": "4%"}, "mean coordination number": {"bar": "missed, with an error in a change of 13% (15% among films), against a bar of 10% and 69% for predicting no change", "least_change_taken_as_resolved": "17%"}}, "failed": {"refractive index": "an error in a change of 76%, against a bar of 3.5% and 18% for predicting no change"}}, "atoms_in_the_cell": {"B": 54, "Si": 46}, "density_g_per_cm3": 2.346, "youngs_modulus_gpa": 153.125, "mean_coordination": 4.86, "mean_bond_length_angstrom": 2.025, "formation_energy_ev_per_atom": 0.313, "pressure_gpa": -1.862, "bulk_modulus_gpa": 97.298, "shear_modulus_gpa": 61.858, "failures": [], "structure_from_the_learned_potential": {"cubic_cell_side_angstrom": 10.991, "positions_angstrom": {"B": [[7.687, 8.754, 10.185], [4.509, 4.059, 5.334], [8.856, 3.796, 10.482], [6.171, 3.509, 1.607], [0.192, 5.198, 0.163], [0.6, 10.331, 2.682], [1.453, 5.079, 1.344], [6.149, 2.403, 0.256], [2.451, 3.972, 9.837], [7.043, 8.493, 0.781], [1.027, 2.775, 9.842], [1.53, 10.256, 4.098], [8.591, 0.282, 7.224], [9.034, 0.159, 0.823], [8.706, 1.72, 6.043], [7.945, 5.391, 0.131], [6.629, 2.078, 8.123], [8.286, 8.444, 1.941], [0.783, 4.523, 9.662], [8.638, 9.449, 0.531], [2.401, 2.651, 0.029], [6.07, 3.818, 4.831], [8.142, 1.381, 8.651], [9.541, 1.634, 7.613], [2.17, 9.398, 7.475], [6.952, 0.292, 7.862], [0.676, 2.375, 0.586], [5.567, 1.009, 3.166], [2.575, 6.535, 5.949], [2.453, 5.752, 4.445], [10.34, 3.789, 3.136], [1.564, 8.75, 9.023], [3.676, 3.864, 8.676], [5.799, 1.094, 6.93], [10.668, 9.019, 9.055], [9.736, 8.085, 1.066], [3.114, 9.817, 3.971], [9.463, 8.447, 10.196], [5.499, 1.805, 1.712], [1.882, 5.484, 10.663], [1.802, 3.294, 1.545], [3.737, 5.906, 3.235], [4.652, 7.1, 9.713], [3.514, 4.34, 3.974], [8.252, 2.775, 7.542], [2.554, 10.27, 8.919], [0.588, 8.552, 7.606], [7.349, 3.75, 0.368], [10.605, 3.592, 10.762], [5.577, 8.021, 1.411], [2.852, 4.293, 0.566], [0.107, 3.856, 1.512], [2.177, 0.203, 7.471], [7.224, 0.527, 6.065]], "Si": [[2.611, 7.269, 10.055], [9.184, 5.38, 3.688], [5.069, 5.353, 8.894], [8.416, 6.472, 1.793], [6.902, 5.621, 4.507], [0.711, 10.587, 9.756], [3.841, 0.98, 6.453], [9.219, 2.219, 3.967], [1.843, 6.531, 2.676], [10.411, 7.113, 4.62], [6.345, 9.783, 9.034], [2.633, 2.663, 3.241], [6.939, 7.142, 6.351], [8.259, 9.468, 3.619], [0.552, 1.644, 8.124], [3.726, 0.775, 4.086], [4.146, 1.498, 0.078], [9.84, 9.698, 7.172], [3.965, 5.38, 6.789], [3.469, 8.283, 6.388], [1.007, 3.42, 6.557], [0.013, 5.032, 7.883], [8.749, 8.394, 5.617], [5.358, 2.893, 9.383], [8.062, 1.633, 10.729], [6.659, 6.916, 10.422], [0.068, 8.284, 2.589], [9.704, 6.459, 10.76], [6.861, 2.694, 3.318], [6.461, 10.668, 4.374], [0.713, 6.852, 6.586], [3.271, 3.147, 6.86], [4.816, 8.959, 4.544], [8.867, 4.365, 8.5], [5.258, 8.031, 7.903], [3.892, 8.629, 0.507], [0.106, 0.458, 0.87], [9.618, 0.183, 2.818], [2.315, 9.218, 2.263], [1.062, 4.077, 4.319], [0.903, 10.324, 6.111], [5.363, 7.041, 3.194], [4.358, 4.449, 1.904], [4.237, 10.4, 10.007], [7.257, 5.952, 8.276], [6.834, 2.622, 6.127]]}}, "structure_relaxed_by_dft": {"cubic_cell_side_angstrom": 10.991, "positions_angstrom": {"B": [[7.655, 8.728, 10.165], [4.485, 4.037, 5.337], [8.899, 3.755, 10.444], [6.325, 3.507, 1.629], [0.215, 5.21, 0.188], [0.668, 10.346, 2.667], [1.477, 5.083, 1.359], [6.242, 2.412, 0.258], [2.464, 3.973, 9.847], [7.032, 8.482, 0.791], [1.028, 2.791, 9.852], [1.574, 10.288, 4.11], [8.608, 0.275, 7.213], [9.044, 0.168, 0.832], [8.738, 1.723, 6.036], [7.976, 5.402, 10.866], [6.664, 2.082, 8.143], [8.277, 8.464, 1.935], [0.81, 4.544, 9.66], [8.607, 9.481, 0.498], [2.38, 2.644, 0.031], [6.062, 3.798, 4.869], [8.191, 1.383, 8.657], [9.568, 1.615, 7.599], [2.149, 9.455, 7.446], [6.974, 0.297, 7.883], [0.662, 2.385, 0.597], [5.514, 1.104, 3.189], [2.581, 6.548, 5.975], [2.369, 5.702, 4.494], [10.332, 3.776, 3.131], [1.542, 8.782, 9.006], [3.668, 3.833, 8.658], [5.827, 1.105, 6.965], [10.651, 9.034, 9.027], [9.744, 8.152, 1.001], [3.128, 9.735, 4.166], [9.44, 8.459, 10.146], [5.402, 2.003, 1.735], [1.92, 5.496, 10.678], [1.793, 3.284, 1.551], [3.753, 5.82, 3.322], [4.636, 7.104, 9.536], [3.429, 4.268, 4.023], [8.31, 2.774, 7.526], [2.561, 10.294, 8.917], [0.568, 8.61, 7.554], [7.389, 3.786, 0.304], [10.621, 3.602, 10.764], [5.531, 7.96, 1.39], [2.87, 4.275, 0.581], [0.115, 3.864, 1.514], [2.208, 0.242, 7.444], [7.233, 0.537, 6.071]], "Si": [[2.63, 7.331, 10.085], [9.155, 5.368, 3.576], [5.054, 5.319, 8.843], [8.441, 6.536, 1.684], [6.925, 5.588, 4.522], [0.692, 10.586, 9.8], [3.886, 0.989, 6.464], [9.269, 2.194, 3.994], [1.856, 6.538, 2.715], [10.367, 7.136, 4.538], [6.317, 9.786, 8.999], [2.607, 2.597, 3.229], [6.923, 7.073, 6.424], [8.245, 9.457, 3.631], [0.567, 1.588, 8.185], [3.731, 0.736, 4.12], [4.146, 1.546, 0.033], [9.818, 9.698, 7.1], [3.867, 5.323, 6.849], [3.417, 8.344, 6.311], [0.94, 3.394, 6.542], [0.025, 5.082, 7.875], [8.697, 8.332, 5.635], [5.416, 2.916, 9.397], [8.115, 1.652, 10.713], [6.537, 6.984, 10.438], [10.958, 8.38, 2.578], [9.763, 6.493, 10.734], [6.919, 2.64, 3.349], [6.484, 10.723, 4.371], [0.675, 6.891, 6.54], [3.179, 3.111, 6.872], [4.895, 8.96, 4.488], [8.913, 4.345, 8.486], [5.243, 8.124, 7.774], [3.814, 8.697, 0.605], [0.122, 0.468, 0.922], [9.604, 0.156, 2.858], [2.314, 9.005, 2.421], [1.02, 4.04, 4.324], [0.883, 10.388, 6.094], [5.365, 6.964, 3.197], [4.345, 4.255, 1.975], [4.241, 10.425, 10.041], [7.273, 5.85, 8.375], [6.863, 2.634, 6.166]]}}, "run_times": ["melt and quenches on learned NEPs in LAMMPS, and an anneal on PET-MAD-S 1.6, 6 runs (100 atoms): 3,920 to 4,036 s each on 4 vCPUs (AMD EPYC).", "r²SCAN+rVV10 relaxation in VASP, 6 runs (100 atoms): 272 to 557 s each on 16 vCPUs (AMD EPYC, Intel Xeon).", "r²SCAN response to a field in VASP, 2 runs (100 atoms): 1,123 to 1,375 s each on 16 vCPUs (AMD EPYC).", "r²SCAN+rVV10 force constants in VASP, 2 runs (100 atoms): 297 to 467 s each on 16 vCPUs (AMD EPYC, Intel Xeon).", "r²SCAN+rVV10 elastic constants in VASP, 6 runs (100 atoms): 546 to 952 s each on 16 vCPUs (AMD EPYC, Intel Xeon).", "HSE06 levels in VASP, 4 runs (100 atoms): 41 to 59 s each on 16 vCPUs (AMD EPYC, Intel Xeon).", "r²SCAN optical spectrum in VASP, 4 runs (100 atoms): 117 to 233 s each on 16 vCPUs (AMD EPYC, Intel Xeon).", "r²SCAN response to a field in VASP, with no result, 2 runs: 50 to 1,450 s each on 16 vCPUs (AMD EPYC)."]}